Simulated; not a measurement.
{"formula": "Sr2AlTaO6", "space_group": "P4/mmm", "property": "band gap under pressure", "method": {"name": "r²SCAN, from cells of slightly less and more volume with the shape and atoms relaxed, at 0 K", "program": "dft", "known_error": "In our tests of r²SCAN on nine mostly stiff crystals without moments, the gap's dE/d ln V was on average 1.0 eV from the measured one and its dE/dP 7 meV per GPa, though a soft crystal's error per GPa can be many times that."}, "notes": ["The slopes leave out spin–orbit coupling, which can change them.", "The remaining notes are on the crystal's structure and ground state.", "The gap in r²SCAN is typically 20 to 30% too narrow, by our tests."], "structure": {"cell": {"a": 3.927, "c": 7.808}, "sites": [["Sr", "2g", 0, 0, 0.2163], ["Al", "1c", 0.5, 0.5, 0], ["Ta", "1d", 0.5, 0.5, 0.5], ["O", "2e", 0, 0.5, 0.5], ["O", "2f", 0, 0.5, 0], ["O", "2h", 0.5, 0.5, 0.2493]], "relaxed_in": "r²SCAN", "starting_structure": "a calculated one from the Alexandria database"}, "values": {"gap_slope_with_pressure_meV_per_GPa": -9.3, "gap_slope_with_log_volume_eV": 1.72, "least_direct_gap_slope_with_log_volume_eV": 1.8, "hydrostatic_bulk_modulus_GPa": 185}, "ground_state": {"method": "r²SCAN", "program": "dft", "energy_above_hull_meV_per_atom": 59, "band_gap_eV": 1.49, "band_gap_with_spin_orbit_eV": 1.48, "magnetic_order": "none"}, "notes_on_the_results": {"notes": ["With 2% less and more volume (steps of 0.02 in ln V), and the shape and atoms relaxed, the pressure changes by +3.86 and −3.53 GPa, which is a bulk modulus of 185 GPa. Each 1% of volume changes a by 0.29% and c by 0.42%.", "The r²SCAN gap changes by −35 meV when squeezed and by +34 meV when stretched, so dE/d ln V is 1.72 eV and dE/dP is −9.3 meV per GPa.", "The least direct gap changes by −36 meV when squeezed and by +36 meV when stretched, so its dE/d ln V is 1.80 eV and its dE/dP is −9.8 meV per GPa.", "The remaining notes are on the crystal's structure and ground state.", "The crystal lies 59 meV per atom above another structure of this formula, one from the Materials Project in space group Fm-3m."]}, "run_times": {"this_property": ["r²SCAN relaxation in a fixed cell, 5 runs (10 atoms, 294 k-points): from 15 s (1 step) to 29 s (4 steps) on 4 vCPUs (Intel Xeon), summing to 1.7 min.", "r²SCAN single point with band energies, 3 runs (10 atoms, bands at 27 k-points): from 9 s to 10 s (both of those: 64 k-points) on 4 vCPUs (Intel Xeon), summing to 29 s.", "Together these used 8.8 vCPU-minutes."]}}